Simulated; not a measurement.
{"material": "amorphous Al₀.₇Y₀.₃O₁.₅ on SiGe", "family": "amorphous insulators on silicon, germanium and other cubic channels", "design": {"channel": "SiGe", "host": "Al", "guest": "Y", "share": 0.3, "nitrogen": 0}, "what": "one cell of amorphous Al₀.₇Y₀.₃O₁.₅", "formula": "Al32Y14O69", "method": "Quenched from the melt with the learned potential PET-MAD, which also gave the vibrations, and relaxed with its cell in r²SCAN (our DFT code). The gap with vibrations is from one snapshot, so its difference from the gap at rest is noisy. A gap is at Γ. It passes over one filled level for every 20 anions, and up to as many empty ones that are spread over fewer than ten atoms. Our DFT code is version 0.2.0, and VASP is version 6.6.1, in our patched build r10. PET-MAD gives forces in two ways, as the gradient of its energy and by a quicker direct prediction, which needn't agree with it. This cell was quenched with the gradient, and the glasses in the method's own check against measurements with the direct forces. The optical permittivity is from r²SCAN in VASP.", "check_against_measurements": {"summary": "This method failed its check, against internal photoemission from one group on 12 channels and photoemission from seven groups on silicon. Between channels, a change in the insulator's conduction edge over the channel's valence edge was 0.68 eV off (root mean square), where 0.5 was allowed and predicting no change gives 0.70. A change of insulator was 0.69 eV off for electrons, against 0.64, and 0.87 for holes, against 0.92. Without silica, both were about twice as far off as predicting no change. Against internal photoemission, the conduction edges of insulators other than silica lay 0.5 eV too low on silicon, on average, and 0.5 eV too high on germanium. Barriers for holes were 0.7 eV too high on average, and Al₂O₃'s and HfO₂'s on silicon 0.9 to 2.3 eV too high. Nine of the alloy channels weren't compared, SiGe among them. The channel's gap, which the barrier for electrons subtracts, is unchecked, as are the density, the permittivity and the bonds.", "properties": {}}, "caveats": ["By our own rule, a cell is partly crystallised if its cations' strongest Bragg peak is over half a perfect crystal's. Glassy ones have 0.15 to 0.4 of it, and some lie between.", "The hybrid's gaps of these glasses can miss those of real films by about 2 eV either way. Silica's is 9.9 eV against a measured 8.9 (Afanas'ev and Stesmans, 2000)."], "quench_ps": 14.1, "partly_crystallised": false, "density_g_cm3": 3.671, "optical_permittivity_zz": 3.032, "gap_ev": {"r2scan": 4.265, "hse06": 5.305, "dielectric_dependent_pbe0": 6.807, "dielectric_dependent_pbe0_with_vibrations": 6.534}, "cations": {"Al": {"anions_around": 4.281, "median_bond_angstrom": 1.782}, "Y": {"anions_around": 6.571, "median_bond_angstrom": 2.317}}, "largest_force_left_ev_angstrom": 0.053, "structure_from_learned_potential": {"lattice_angstrom": [[11.304, 0.0, 0.0], [0.0, 11.304, 0.0], [0.0, 0.0, 11.304]], "sites_fractional": [["O", 0.2824, 0.804, 0.3876], ["O", 0.8385, 0.0613, 0.7312], ["O", 0.184, 0.568, 0.7509], ["O", 0.5451, 0.1568, 0.5344], ["Al", 0.1652, 0.9021, 0.3555], ["Al", 0.4897, 0.0388, 0.6467], ["Al", 0.4992, 0.2731, 0.0236], ["Al", 0.4495, 0.2821, 0.5918], ["O", 0.1907, 0.3363, 0.0458], ["Y", 0.6749, 0.4161, 0.5017], ["O", 0.5848, 0.4069, 0.0705], ["Al", 0.0922, 0.3073, 0.9333], ["Y", 0.4587, 0.8932, 0.3401], ["O", 0.8721, 0.6856, 0.288], ["Al", 0.6098, 0.3825, 0.8101], ["Y", 0.6549, 0.6365, 0.2733], ["Al", 0.9368, 0.361, 0.5419], ["O", 0.5722, 0.5633, 0.452], ["O", 0.7733, 0.8579, 0.9029], ["Al", 0.2757, 0.8002, 0.1144], ["O", 0.4131, 0.9459, 0.7626], ["Al", 0.1177, 0.1705, 0.4039], ["O", 0.6322, 0.8058, 0.356], ["Al", 0.6386, 0.0463, 0.054], ["O", 0.275, 0.4723, 0.3299], ["O", 0.7859, 0.5217, 0.1429], ["Al", 0.9729, 0.702, 0.4018], ["Y", 0.5312, 0.7866, 0.705], ["O", 0.8201, 0.2739, 0.1091], ["O", 0.9496, 0.6222, 0.75], ["O", 0.3819, 0.1519, 0.9467], ["O", 0.4767, 0.3276, 0.8755], ["O", 0.3903, 0.1629, 0.6896], ["Al", 0.0445, 0.4991, 0.7607], ["O", 0.4186, 0.6228, 0.7485], ["O", 0.717, 0.104, 0.3404], ["O", 0.0464, 0.5332, 0.1828], ["O", 0.4389, 0.3486, 0.4348], ["O", 0.0092, 0.2954, 0.4198], ["Al", 0.0365, 0.005, 0.1686], ["Al", 0.2848, 0.3275, 0.3775], ["Al", 0.3179, 0.5338, 0.675], ["O", 0.1568, 0.9, 0.2006], ["Y", 0.7322, 0.661, 0.9236], ["O", 0.3832, 0.5401, 0.0037], ["O", 0.335, 0.5808, 0.5223], ["O", 0.2347, 0.6589, 0.1753], ["O", 0.0079, 0.0968, 0.2906], ["Al", 0.449, 0.4668, 0.127], ["O", 0.734, 0.3151, 0.8624], ["Al", 0.3974, 0.9943, 0.9105], ["Al", 0.5526, 0.8264, 0.0615], ["Y", 0.182, 0.5427, 0.019], ["O", 0.4152, 0.068, 0.2717], ["O", 0.0267, 0.8494, 0.4045], ["O", 0.2236, 0.2668, 0.5039], ["O", 0.5405, 0.9644, 0.9661], ["O", 0.7502, 0.0861, 0.9521], ["Al", 0.9472, 0.8808, 0.5412], ["Al", 0.7373, 0.9904, 0.8245], ["O", 0.8461, 0.4959, 0.559], ["Y", 0.0178, 0.0694, 0.7912], ["O", 0.7085, 0.6924, 0.706], ["Al", 0.7178, 0.3858, 0.1461], ["O", 0.6428, 0.9358, 0.158], ["O", 0.5732, 0.362, 0.657], ["O", 0.0111, 0.898, 0.9139], ["O", 0.2112, 0.2276, 0.2888], ["Y", 0.7383, 0.0977, 0.5669], ["O", 0.1922, 0.7637, 0.9719], ["O", 0.478, 0.5471, 0.2523], ["O", 0.428, 0.8065, 0.1579], ["Al", 0.8362, 0.6349, 0.6414], ["Al", 0.1729, 0.2786, 0.652], ["O", 0.031, 0.9054, 0.6635], ["O", 0.4043, 0.3145, 0.1479], ["Al", 0.351, 0.2494, 0.8205], ["O", 0.1105, 0.6286, 0.414], ["O", 0.9673, 0.22, 0.9101], ["O", 0.8315, 0.959, 0.4857], ["O", 0.3053, 0.9463, 0.0283], ["Al", 0.2371, 0.6994, 0.4927], ["Al", 0.9121, 0.6069, 0.1549], ["Y", 0.2757, 0.1565, 0.1262], ["Al", 0.429, 0.5176, 0.4006], ["Al", 0.1605, 0.9336, 0.9645], ["Al", 0.4742, 0.6012, 0.8921], ["O", 0.1079, 0.1366, 0.6386], ["O", 0.5325, 0.7459, 0.9083], ["O", 0.6517, 0.7093, 0.0953], ["Y", 0.5454, 0.1956, 0.3062], ["Al", 0.8196, 0.2306, 0.9553], ["O", 0.6076, 0.5267, 0.863], ["O", 0.6283, 0.9857, 0.7073], ["Al", 0.8952, 0.8517, 0.0033], ["O", 0.9038, 0.9306, 0.1378], ["O", 0.1098, 0.0665, 0.0467], ["O", 0.1966, 0.9741, 0.8187], ["O", 0.6941, 0.3574, 0.3034], ["O", 0.045, 0.3826, 0.6542], ["Al", 0.1653, 0.5687, 0.2778], ["Y", 0.2403, 0.9761, 0.6269], ["O", 0.1834, 0.0286, 0.4398], ["O", 0.193, 0.2639, 0.8149], ["O", 0.9005, 0.7284, 0.5363], ["Y", 0.1056, 0.7633, 0.7799], ["O", 0.2195, 0.777, 0.6228], ["O", 0.5872, 0.1781, 0.1073], ["Y", 0.8607, 0.2284, 0.3048], ["Y", 0.7765, 0.9172, 0.2981], ["O", 0.4457, 0.9274, 0.5447], ["O", 0.908, 0.698, 0.0285], ["O", 0.0419, 0.454, 0.9065], ["O", 0.3301, 0.3749, 0.6745], ["O", 0.8116, 0.269, 0.5214]]}, "structure_after_r2scan": {"lattice_angstrom": [[11.502, 0.204, 0.008], [0.204, 11.337, -0.13], [0.008, -0.13, 11.147]], "sites_fractional": [["O", 0.2823, 0.8059, 0.3868], ["O", 0.8355, 0.0617, 0.7327], ["O", 0.1816, 0.5654, 0.7457], ["O", 0.5449, 0.1505, 0.5308], ["Al", 0.164, 0.9044, 0.3555], ["Al", 0.4899, 0.0396, 0.6462], ["Al", 0.505, 0.2731, 0.0279], ["Al", 0.4581, 0.2831, 0.5964], ["O", 0.1834, 0.3366, 0.047], ["Y", 0.6762, 0.4213, 0.5031], ["O", 0.5871, 0.4076, 0.0763], ["Al", 0.0888, 0.3134, 0.9302], ["Y", 0.4542, 0.8964, 0.3418], ["O", 0.8742, 0.7021, 0.2842], ["Al", 0.6141, 0.3788, 0.8124], ["Y", 0.6424, 0.638, 0.2709], ["Al", 0.9315, 0.3612, 0.5398], ["O", 0.5645, 0.5627, 0.4544], ["O", 0.7763, 0.8589, 0.9005], ["Al", 0.2822, 0.7945, 0.1149], ["O", 0.4121, 0.9514, 0.7631], ["Al", 0.118, 0.1717, 0.3969], ["O", 0.6273, 0.8081, 0.3568], ["Al", 0.6427, 0.0438, 0.0551], ["O", 0.2742, 0.4693, 0.3318], ["O", 0.7884, 0.5168, 0.1718], ["Al", 0.9781, 0.7085, 0.3957], ["Y", 0.5266, 0.7871, 0.6982], ["O", 0.8184, 0.272, 0.1129], ["O", 0.9471, 0.6248, 0.7459], ["O", 0.3741, 0.1544, 0.9414], ["O", 0.4897, 0.3157, 0.8769], ["O", 0.3929, 0.1659, 0.6861], ["Al", 0.0432, 0.5024, 0.7582], ["O", 0.4141, 0.6327, 0.7477], ["O", 0.718, 0.0997, 0.3389], ["O", 0.0489, 0.5451, 0.1793], ["O", 0.4343, 0.347, 0.4408], ["O", 0.0065, 0.2919, 0.4188], ["Al", 0.0376, 0.0016, 0.1634], ["Al", 0.2816, 0.3294, 0.3911], ["Al", 0.3209, 0.5359, 0.6769], ["O", 0.1583, 0.8954, 0.1975], ["Y", 0.7308, 0.6637, 0.9092], ["O", 0.3853, 0.5415, 0.9961], ["O", 0.3335, 0.5815, 0.5227], ["O", 0.2434, 0.6533, 0.1753], ["O", 0.0156, 0.0984, 0.2864], ["Al", 0.4477, 0.4705, 0.1234], ["O", 0.7414, 0.319, 0.8647], ["Al", 0.4008, 0.998, 0.9144], ["Al", 0.5554, 0.8258, 0.0586], ["Y", 0.1837, 0.5499, 0.0134], ["O", 0.4208, 0.0686, 0.2726], ["O", 0.0297, 0.8543, 0.4073], ["O", 0.2157, 0.2726, 0.5158], ["O", 0.5419, 0.9672, 0.9679], ["O", 0.751, 0.0877, 0.9533], ["Al", 0.9429, 0.8821, 0.5424], ["Al", 0.737, 0.9902, 0.8228], ["O", 0.8452, 0.4986, 0.5515], ["Y", 0.011, 0.0565, 0.8004], ["O", 0.7079, 0.6928, 0.699], ["Al", 0.7169, 0.3854, 0.1558], ["O", 0.6518, 0.9272, 0.1508], ["O", 0.5887, 0.3491, 0.6562], ["O", 0.0138, 0.8872, 0.9231], ["O", 0.2177, 0.2304, 0.2945], ["Y", 0.7357, 0.1029, 0.5698], ["O", 0.1976, 0.7564, 0.973], ["O", 0.4717, 0.5491, 0.2535], ["O", 0.4324, 0.8036, 0.1569], ["Al", 0.8384, 0.6389, 0.634], ["Al", 0.1518, 0.2682, 0.6569], ["O", 0.0177, 0.899, 0.6703], ["O", 0.4013, 0.322, 0.1392], ["Al", 0.3555, 0.2601, 0.8154], ["O", 0.1145, 0.6341, 0.4115], ["O", 0.9695, 0.2232, 0.9107], ["O", 0.8285, 0.9605, 0.4861], ["O", 0.3088, 0.9399, 0.0237], ["Al", 0.238, 0.7018, 0.4899], ["Al", 0.9072, 0.6068, 0.1571], ["Y", 0.2687, 0.1715, 0.1182], ["Al", 0.4258, 0.5146, 0.4013], ["Al", 0.1652, 0.9249, 0.9659], ["Al", 0.4753, 0.6064, 0.8889], ["O", 0.103, 0.1268, 0.6517], ["O", 0.5337, 0.7498, 0.9033], ["O", 0.6487, 0.7, 0.0882], ["Y", 0.5466, 0.1919, 0.3123], ["Al", 0.8221, 0.23, 0.9569], ["O", 0.6056, 0.5267, 0.8571], ["O", 0.6271, 0.9888, 0.7082], ["Al", 0.8943, 0.8453, 0.005], ["O", 0.906, 0.9303, 0.1397], ["O", 0.1105, 0.0621, 0.0422], ["O", 0.1882, 0.956, 0.8149], ["O", 0.6879, 0.35, 0.3098], ["O", 0.0329, 0.379, 0.6579], ["Al", 0.1687, 0.568, 0.2748], ["Y", 0.2444, 0.9755, 0.6303], ["O", 0.1853, 0.0321, 0.4399], ["O", 0.1975, 0.2797, 0.8108], ["O", 0.9017, 0.7303, 0.5305], ["Y", 0.1056, 0.7636, 0.7761], ["O", 0.2188, 0.7816, 0.6209], ["O", 0.5873, 0.1753, 0.1118], ["Y", 0.857, 0.2201, 0.3077], ["Y", 0.7751, 0.9079, 0.2987], ["O", 0.4457, 0.9238, 0.5467], ["O", 0.8961, 0.6909, 0.0262], ["O", 0.042, 0.4612, 0.9061], ["O", 0.3584, 0.384, 0.6876], ["O", 0.8118, 0.2691, 0.5194]]}, "run_times": ["r²SCAN and HSE06 on the channel's crystal in our DFT code (8 atoms): 40 s on 16 vCPUs (AMD EPYC).", "melt and quench of the insulator on the channel with PET-MAD, 10 runs (239 atoms): 1,036 to 1,343 s each on 16 vCPUs (AMD EPYC).", "r²SCAN relaxation of the stack in our DFT code, 10 runs (239 atoms): 140 to 410 s each on 16 vCPUs (AMD EPYC, Intel Xeon).", "melt, quench and vibrations of the glass with PET-MAD, on its energy's gradient, 6 runs (115 atoms): 2,266 to 3,329 s each on 4 vCPUs (AMD EPYC, Intel Xeon).", "r²SCAN relaxation of the glass in our DFT code, 6 runs (115 atoms): 130 to 375 s each on 16 vCPUs (Intel Xeon).", "levels of the glass in our DFT code, once with HSE06 and twice with dielectric-dependent PBE0, 6 runs (115 atoms): 246 to 623 s each on 16 vCPUs (Intel Xeon)."]}